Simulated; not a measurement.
{"formula": "Sm3Sb5O12", "space_group": "I-43m", "property": "Mössbauer parameters", "of": {"nucleus": "121Sb"}, "method": {"name": "r²SCAN", "program": "our DFT code", "known_error": "In our tests its isomer shifts missed 16 measured ones by 0.5 mm/s on average, and its quadrupole couplings missed 83 measured ones of various elements, three of them Sb's, by 10% in the median."}, "notes": ["The parameters are for atoms at rest. Velocities are for the γ ray of 37.13 keV. The coupling is eQVzz, for the ground level's tabulated quadrupole moment Q of −543 mb (Stone, IAEA, INDC(NDS)-0833, 2021). A site's number counts its element's sites in the structure's order.", "The isomer shift is against InSb, from the density at the nucleus by a straight line that is fitted to the measured shifts of 16 sites. In our tests that line put InSb itself at +0.47 mm/s, and not at zero. How well it ranks similar crystals hasn't been tested. Any hyperfine field from the 4f moments of Sm is left out.", "Spin–orbit coupling is left out, which can move the gradients at and beside Sb. In our tests it moved some heavy elements' by next to nothing, and Bi's in Bi₂Se₃ by over half.", "The remaining notes are on the crystal's structure and ground state.", "Sm is calculated as trivalent, with its 4f electrons held in the core, so their moment and levels are left out. Its PAW file is pslibrary's, regenerated with an added f projector that was set by agreement with VASP.", "Sm's empty 4f level may really lie below the conduction band, and narrow the gap.", "The gap in r²SCAN is usually too narrow, unless a real 4f level lies inside it.", "The ground state's values with spin–orbit coupling are our DFT code's without it, plus the changes that VASP finds in r²SCAN, since our DFT code can't add it with our PAW files that hold 4f electrons in the core."], "structure": {"cell": {"a": 10.941}, "sites": [["Sm", "12d", 0.25, 0.5, 0], ["Sb", "8c", 0.2447, 0.2447, 0.2447], ["Sb", "12e", 0.2811, 0, 0], ["O", "24g", 0.0986, 0.0986, 0.3931], ["O", "24g", 0.1388, 0.1388, 0.6636]], "relaxed_in": "r²SCAN", "starting_structure": "a calculated one from the Materials Project"}, "values": {"sites": {"Sb1": {"isomer_shift_mm_per_s": -3.49, "quadrupole_coupling_mm_per_s": 14.28, "Vzz_1e21_V_per_m2": -32.6, "asymmetry": 0, "Vzz_axis": "along ⟨111⟩"}, "Sb2": {"isomer_shift_mm_per_s": -2.45, "quadrupole_coupling_mm_per_s": 17.12, "Vzz_1e21_V_per_m2": -39.0, "asymmetry": 0.59, "Vzz_axis": "along ⟨100⟩"}}, "mean_isomer_shift_mm_per_s": -2.87}, "ground_state": {"method": "r²SCAN", "program": "our DFT code", "energy_above_hull_meV_per_atom": 0, "magnetic_order_without_4f_moments": "none"}, "notes_on_the_results": {"notes": ["By Löwdin's projections, Sb1's valence shell holds 1.66 s and 1.95 p electrons, of which the p orbital along the axis of Vzz holds 0.88 electrons, and the two across it 0.54 each on average; Sb2's valence shell holds 1.64 s and 2.00 p electrons, of which the p orbital along the axis of Vzz holds 0.92 electrons, and the two across it 0.54 each on average. These counts move charge from anions to cations, so they compare only between sites with like neighbours, and to about 0.03 electron. In our tests such counts followed large changes of a gradient, but not always those of about 10%. In a few test crystals an s electron was worth about −19 mm/s of shift, and a p electron +1."]}, "run_times": {"this_property": ["Our DFT code, r²SCAN single point with electric field gradients (40 atoms, 4×4×4 k-mesh): 48 s on 4 vCPUs (AMD EPYC).", "Our DFT code, r²SCAN single point (40 atoms, 4×4×4 k-mesh): 68 s on 4 vCPUs (AMD EPYC).", "Together these used 7.7 vCPU-minutes."]}}